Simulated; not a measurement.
{"formula": "MoSb", "space_group": "P4/nmm", "property": "relaxed structure and formation energy", "method": {"name": "r²SCAN+rVV10", "program": "dft", "known_error": "On layered crystals in our tests, it missed measured formation enthalpies by 0.08 eV per atom and volumes by 1.9% on average. Its competing phases and elements may have used any of our builds. Put on one zero, their energies agreed within 0.13 meV per atom in nine of ten, but about one magnetic run in fifty ended in another state."}, "notes": ["A learned potential took the relaxation's first steps, and DFT finished it. No distortion of lower symmetry was looked for, except any that an order of spins or orbitals brings, so the crystal may be unstable against one.", "The values with spin–orbit coupling rest on a further run, with no atom moved. All the others leave it out.", "The hull is built from a list of measured and predicted phases of these elements, in the same method. Most of those were relaxed by a learned potential and then loosely by DFT, which in a few left the potential's cell as it was.", "In our tests the cohesive energies of 22 transition metals missed by 0.4 eV per atom on average, and a compound carries its elements' errors in proportion.", "The states at the Fermi level are averaged over about 0.1 eV.", "The formation energy is relative to bcc Mo and rhombohedral Sb."], "values": {"formation_energy_eV_per_atom": 0.1, "energy_above_hull_meV_per_atom": 115, "cohesive_energy_eV_per_atom": 4.3, "band_gap_eV": 0.0, "states_at_fermi_level_per_eV_per_atom": 0.49, "unenhanced_sommerfeld_coefficient_mJ_per_K2_per_mol_of_atoms": 1.15, "density_g_per_cm3": 8.62, "volume_Å3_per_atom": 20.98, "magnetic_order": "none", "formation_energy_with_spin_orbit_eV_per_atom": 0.104, "band_gap_with_spin_orbit_eV": 0.0, "states_at_fermi_level_with_spin_orbit_per_eV_per_atom": 0.5, "dimensions_of_bonding": 2, "is_polar": false, "nearest_neighbours_Å": {"Mo–Mo": 2.66, "Mo–Sb": 2.9}, "neighbours": {"Mo": "8 Mo (4 at 2.66 and 4 at 3.23 Å) and 5 Sb (4 at 2.90 and 1 at 3.15 Å)", "Sb": "5 Mo (4 at 2.90 and 1 at 3.15 Å) and 4 Sb at 3.23 Å"}, "lowest_mixture_of_other_formulas": [{"formula": "Mo3Sb7", "space_group": "Im-3m", "share_of_atoms": 0.714, "formation_energy_eV_per_atom": -0.022, "structure_is_from": "the Materials Project"}, {"formula": "Mo", "share_of_atoms": 0.286}], "energy_above_that_mixture_meV_per_atom": 115}, "structure": {"origin_choice": 2, "cell": {"a": 3.228, "c": 8.054}, "sites": [["Mo", "2c", 0.25, 0.25, 0.0844], ["Sb", "2c", 0.25, 0.25, 0.6927]], "relaxed_in": "r²SCAN+rVV10", "before_relaxation": {"source": "a calculated one from the Alexandria database", "space_group": "P4/nmm", "origin_choice": 2, "cell": {"a": 3.243, "c": 8.117}, "sites": [["Mo", "2c", 0.25, 0.25, 0.0853], ["Sb", "2c", 0.25, 0.25, 0.6906]]}}, "notes_on_the_results": {"notes": ["The strongest bonds, judged by their lengths, form layers, and the shortest contact between those is Sb–Sb at 3.85 Å.", "Another structure of this formula, one built by analogy with a form of MoAs, in space group Pnma, lies 26 meV per atom above the crystal.", "No lower state came from starting with parallel or opposed spins."]}, "run_times": {"relaxation_and_ground_state": ["The learned potential PET-MAD, first guess at the structure, which DFT may not use (4 atoms): 12 s on 4 vCPUs (Intel Xeon).", "r²SCAN+rVV10 single point, 10 runs: from 5 s (4 atoms, 384 k-points, light settings) to 16 s (8 atoms, 192 k-points, spin-polarised, light settings) on 4 vCPUs (AMD EPYC), summing to 92 s.", "r²SCAN+rVV10 single point (8 atoms, 192 k-points, spin-polarised, light settings): 7 s on 16 vCPUs (AMD EPYC).", "r²SCAN+rVV10 relaxation, 2 runs (4 atoms): 11 s (432 k-points, 5 steps) and 17 s (384 k-points, 10 steps) on 4 vCPUs (AMD EPYC).", "r²SCAN+rVV10 relaxation (4 atoms, 2,560 k-points, 5 steps): 11 s on 16 vCPUs (AMD EPYC).", "r²SCAN+rVV10 single point with band energies (4 atoms, 576 k-points, bands at 234 k-points): 11 s on 4 vCPUs (AMD EPYC).", "r²SCAN+rVV10 single point with density of states (4 atoms, 2,000 k-points): 16 s on 4 vCPUs (AMD EPYC).", "r²SCAN+rVV10+SOC single point with density of states (4 atoms, 2,000 k-points): 19 s on 16 vCPUs (AMD EPYC).", "Together these used 20 vCPU-minutes."]}}